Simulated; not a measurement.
{"formula": "Na2B12H12", "space_group": "P2_1/c", "property": "vacancy", "of": {"defect": "H vacancy", "site": ["H", "4e", 0.0008, 0.0478, 0.6244], "charge": 0}, "method": {"name": "r²SCAN supercell, relaxed in a fixed cell", "program": "dft", "known_error": "In 25 pure metals the vacancy's energy was 0.3 eV from the measured one on average and up to 1.1 eV off, and five vacancies other than O's in compounds with a gap were 0.2 to 1.1 eV too low; no alloy or metallic compound was checked, and of magnetic compounds only two oxides, whose O vacancies were 0.3 and 0.9 eV too high."}, "notes": ["It is in a supercell of 104 atoms that repeats every 9.4 Å.", "In the compound the chemical potential of H is at most its element's, and wherever it is lower, the vacancy costs less by as much.", "Only the neutral defect was calculated, though in a crystal with a gap a charged one may cost less.", "An element's sites are numbered in the order in which the structure lists them.", "The remaining notes are on the crystal's structure and ground state.", "The gap in r²SCAN is typically 20 to 30% too narrow, by our tests."], "caution": "The crystal's structure or ground state is in some doubt; see the notes after the results.", "values": {"formation_energy_with_its_atom_put_in_its_element_eV": 2.12, "the_same_with_no_atom_moved_eV": 2.15, "element_as": "H₂ molecules", "change_of_net_moment_muB": 1.0}, "structure": {"cell": {"a": 7.05, "b": 10.478, "c": 9.389, "beta": 132.5}, "sites": [["Na", "4e", 0.1167, 0.1852, 0.4761], ["B", "4e", 0.2098, 0.0278, 0.7799], ["B", "4e", 0.2716, 0.0604, 0.9928], ["B", "4e", 0.2606, 0.6001, 0.4265], ["B", "4e", 0.4196, 0.1546, 0.933], ["B", "4e", 0.4005, 0.6051, 0.3249], ["B", "4e", 0.5012, 0.5515, 0.6712], ["H", "4e", 0.0008, 0.0478, 0.6244], ["H", "4e", 0.1071, 0.0993, 0.9871], ["H", "4e", 0.0906, 0.671, 0.3737], ["H", "4e", 0.3649, 0.2357, 0.3852], ["H", "4e", 0.3319, 0.6793, 0.2011], ["H", "4e", 0.4959, 0.5861, 0.79]], "relaxed_in": "r²SCAN", "starting_structure": "a measured one from the Crystallography Open Database"}, "ground_state": {"method": "r²SCAN", "program": "dft", "energy_above_hull_meV_per_atom": 0, "magnetic_order": "none"}, "notes_on_the_results": {"notes": ["Of the sites that DFT relaxed, the cheapest is H1.", "Relaxing moves the nearest atom, B, by 0.04 Å outwards.", "The crystal's gap in r²SCAN is 6.05 eV, and the vacancy leaves 1.0 electrons in it, about 2.2 eV above the valence band, and 1.0 empty states in it, about 4.8 eV above the valence band.", "A learned potential (PET-OMat) gave DFT its first guesses, and found no other low minimum by pushing the atoms around this vacancy. Also relaxed: H2, 0.01 eV higher (its largest move is Na's 0.20 Å and its highest filled level lies about 2.3 eV above the valence band); H4, 0.02 eV higher (its largest move is H's 0.06 Å and its highest filled level lies about 2.3 eV above the valence band); H5, 0.02 eV higher (its largest move is Na's 0.15 Å and its highest filled level lies about 2.3 eV above the valence band); H6, 0.02 eV higher; H3, 0.02 eV higher.", "The remaining notes are on the crystal's structure and ground state.", "Learned potentials relaxed some other structures of this formula and put them higher, and DFT didn't calculate them, so one may still be lower."]}, "run_times": {"this_property": ["The learned potential PET-OMat, relaxations of a supercell with a vacancy (103 atoms, 6 defect positions): 2.2 min on 16 vCPUs (Intel Xeon).", "r²SCAN relaxation in a fixed cell, 15 runs (8 k-points): from 19 s (104 atoms, 4 steps) to 71 s (103 atoms, spin-polarised, 4 steps) on 16 vCPUs, summing to 7.6 min.", "r²SCAN single point, 27 runs: from 13 s (52 atoms, 54 k-points) to 98 s (103 atoms, 3×3×3 k-mesh, spin-polarised) on 16 vCPUs, summing to 18 min.", "r²SCAN single point (52 atoms, 16 k-points): 18 s on 4 vCPUs (Intel Xeon).", "Together these used 7.3 vCPU-hours.", "Its runs, timed or not, include those on the perfect crystal, but not any shared ones behind its element's energy."]}}